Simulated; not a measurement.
{"formula": "NbNi4B2", "space_group": "Cmmm", "property": "magnetic ground state among collinear orders", "method": {"name": "r²SCAN", "program": "dft", "known_error": "On metals of V to Ni other than oxides and halides in our tests, it told rightly whether a magnet has a net moment or is an antiferromagnet in 82 of 96, made strong magnets' net moments 14% too large on average, and gave moments to 13 of 22 that have no magnetic order. Its competing phases and elements may have used any of our builds. Put on one zero, their energies agreed within 0.13 meV per atom in nine of ten, but about one magnetic run in fifty ended in another state."}, "notes": ["The moments are spins alone, and a site's is that within a sphere whose radius is about 0.4 of its atom's shortest bond.", "A label such as Ni1 counts that element's sites, in the structure's order.", "Moments that are too large can reverse the polarisation's sign, as they do in iron.", "In our tests r²SCAN made most magnetic metals' net moments too large, a few by over half. A weak moment can be several times too large, and even a large one may not be real."], "caution": "Some of these results are doubtful; see the notes after them.", "values": {"magnetic_order": "ferromagnetic", "kind_of_order_is_decided_in_this_method": false, "net_moment_μB_per_formula_unit": 0.65, "magnetisation_T": 0.11, "site_moments_μB": {"Nb": 0.04, "Ni1": 0.16, "Ni2": 0.18}, "spin_polarisation_at_fermi_level_percent": -23, "list_of_orders": [{"order": "parallel spins", "energy_meV_per_magnetic_atom": 0}, {"order": "spins opposed in all of the Ni2–Ni2 pairs at 4.24 Å", "energy_meV_per_magnetic_atom": 2.0}, {"order": "no moments", "energy_meV_per_magnetic_atom": 3.4}]}, "structure": {"cell": {"a": 3.362, "b": 12.216, "c": 3.358}, "sites": [["Nb", "2a", 0, 0, 0], ["Ni", "4i", 0, 0.3261, 0], ["Ni", "4j", 0, 0.1737, 0.5], ["B", "4j", 0, 0.4281, 0.5]], "relaxed_in": "r²SCAN", "starting_structure": "a calculated one from the Alexandria database"}, "ground_state": {"method": "r²SCAN", "program": "dft", "energy_above_hull_meV_per_atom": 59}, "notes_on_the_results": {"notes": ["By their coarse meshes of k-points, the list's energies can be several meV off.", "The polarisation is averaged over about 0.1 eV, and is negative since it favours the minority spin.", "The magnetic order is undecided, since the lowest states are too close to rank with confidence. One of them has opposed spins and no net moment, and the values are for another. DFT often gives a metal weak moments that the real one lacks, so this one's may not be real.", "This is the lowest state found from 27 collinear starts. The list's distances and energies, per Ni, are from rougher runs with fewer k-points, on the structure relaxed from parallel spins. With the two compared states relaxed and with the full k-points, the best other state lies 0.2 meV per Ni higher."]}}